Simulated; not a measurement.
{"formula": "ZrSn2F8", "space_group": "C2/m", "property": "large polarons", "method": {"name": "r²SCAN+rVV10, by Fröhlich's model and Feynman's solution of it, from the band masses, the Born charges and the vibrations at Γ, with the response to a field in r²SCAN", "program": "dft", "known_error": "In our tests on six simple semiconductors and halides, the electrons' coupling lay within 20% of the value that follows from measurements in five (listed by Devreese, arXiv:cond-mat/0004497) and was half of it in CuCl (whose measured phonon we took from memory), and holes, edges of d or f bands and compounds of Pb, Bi or Po weren't tested."}, "notes": ["Spin–orbit coupling is left out. Where an edge is made of the levels of Sn, other than s levels, it can change that carrier's mass severalfold, and the other values change with the mass.", "Masses are in electron masses, at the polar phonons' energy from each band edge, and α is the Fröhlich coupling. The model leaves out short-range forces, which can trap a carrier whatever its α.", "Here k is in the reciprocal vectors of the cell that is given.", "The remaining notes are on the crystal's structure and ground state.", "The gap of a halide in r²SCAN+rVV10 is typically 25 to 35% too narrow, by our tests."], "caution": "Some of these results are doubtful; see the notes after them.", "structure": {"cell": {"a": 9.397, "b": 7.464, "c": 5.443, "beta": 105.57}, "sites": [["Zr", "2a", 0, 0, 0], ["Sn", "4i", 0.3627, 0, 0.6983], ["F", "4i", 0.1258, 0, 0.7521], ["F", "4i", 0.392, 0, 0.0919], ["F", "8j", 0.1265, 0.1933, 0.2102]], "relaxed_in": "r²SCAN+rVV10", "starting_structure": "a calculated one from the Alexandria database"}, "values": {"electron_frohlich_coupling": 5.94, "electron_polaron_binding_meV": null, "electron_polaron_mass_m_e": null, "hole_frohlich_coupling": 6.43, "hole_polaron_binding_meV": null, "hole_polaron_mass_m_e": null, "mean_longitudinal_polar_phonon_meV": 47}, "ground_state": {"method": "r²SCAN+rVV10", "program": "dft", "energy_above_hull_meV_per_atom": 50, "magnetic_order": "none"}, "notes_on_the_results": {"notes": ["ε∞ is 2.81 and ε₀ is 14.0, and 1/ε∞ − 1/ε₀, as a mean over directions, is 0.277. The longitudinal polar modes that screen most lie between 23 and 73 meV. One mean stands for them only roughly.", "Electrons, at the zone-boundary point k = (0.5, 0.5, −0.5): the conductivity mass is 1.1, and α uses ⟨√m⟩² = 1.4. Summed over the polar modes, α is 5.94, and with a mean phonon of 47 meV the length √(ħ/2mω) is 7.6 Å. The polaron is bound by 311 meV, and its mass is 25. With the band's anisotropy, the coupling is taken to add to the polaron's mass as α = 7.61 would in a round band. By direction and band, the masses run from about 0.49 to 5.5 or more, so one mass stands for them only roughly. The polaron's binding and mass count as no value, since so strongly coupled a carrier may well trap itself and hop, which a large polaron's model doesn't describe. Another valley at a point near k = (1, 0, −0.5), 0.14 eV further from the gap, is left out.", "Holes, at Γ: the conductivity mass is 1.6, and α uses ⟨√m⟩² = 1.8. Summed over the polar modes, α is 6.43, and with a mean phonon of 47 meV the length √(ħ/2mω) is 6.8 Å. The polaron is bound by 340 meV, and its mass is 35. With the band's anisotropy, the coupling is taken to add to the polaron's mass as α = 7.52 would in a round band. By direction and band, the masses run from about 1.1 to 5.1 or more, so one mass stands for them only roughly. The polaron's binding and mass count as no value, since so strongly coupled a carrier may well trap itself and hop, which a large polaron's model doesn't describe.", "The lowest vibration at Γ, at 25 cm⁻¹, is too near zero to tell whether the crystal would distort."]}, "run_times": {"this_property": ["r²SCAN+rVV10 finite-difference Γ-point phonons with their ground state (11 atoms, 48 k-points): 42 s on 16 vCPUs (Intel Xeon).", "r²SCAN DFPT permittivity and Born charges with their ground state (11 atoms, 48 k-points, further k-points of its own for the field's response): 17 s on 16 vCPUs (AMD EPYC).", "r²SCAN+rVV10 single point with band energies, 2 runs (11 atoms, 48 k-points): 8 s (bands at 189 k-points) and 10 s (bands at 105 k-points) on 16 vCPUs (Intel Xeon).", "r²SCAN+rVV10 single point with band energies, 3 runs (11 atoms, 48 k-points): from 9 s (bands at 15 k-points) to 11 s (bands at 20 k-points) on 4 vCPUs (Intel Xeon), summing to 31 s.", "Together these used 23 vCPU-minutes."]}}